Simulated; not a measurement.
{"formula": "Pt4Sn", "space_group": "I4/m", "property": "orbital make-up of the electronic states", "method": {"name": "r²SCAN, with Löwdin's projections of the states", "program": "our DFT code", "known_error": "In our tests on 61 crystals, our DFT code and VASP agreed within 0.05 eV on a centre and 1 point on a share nine times in ten, but another choice of orbitals often changes a share by 10 to 60% of itself, and typically moves a centre by 0.1 eV, or by 0.3 for an early metal's d and 0.7 for a metal's p."}, "notes": ["Our DFT code projects the states on free atoms' orbitals, made orthogonal by Löwdin's method, and our own script averages over energy, so counts and shares are approximate.", "A shell's centre is the mean energy of the middle 80% of its filled states, over all its element's atoms, and its marks are the means around their 10% and 90% points. Its count includes its share of the bonds, so a formally empty shell has one too.", "Energies are from the Fermi level, and states are counted down to −12 eV, or −17 for Sn 5s and Sn 5p. A shell may have gaps between its marks, so its centre is a mean and needn't be a level. Weight in a distant band can pull a mark far out, and the centre too.", "Densities of states are of both spins, and are converged to about 5%, except beside narrow peaks and in dips. Those at the Fermi level are averaged over about 0.1 eV, so beside a steep edge they take in its tail.", "The rest of the states lies in shells that aren't named, such as most elements' outer s, or in no orbital, as between the atoms. Most metals' empty p shells aren't projected on, so their neighbours' counts and shares take in part of that weight.", "These states are calculated without spin–orbit coupling, which would split Pt 5d and Sn 5p."], "values": {"filled_shells": {"Pt 5d": {"electrons_per_atom": 9.1, "centre_eV": -3.27, "lower_mark_eV": -5.8, "upper_mark_eV": -0.8}, "Sn 5s": {"electrons_per_atom": 1.3, "centre_eV": -9.0, "lower_mark_eV": -10.6, "upper_mark_eV": -3.5}, "Sn 5p": {"electrons_per_atom": 2.6, "centre_eV": -5.05, "lower_mark_eV": -7.5, "upper_mark_eV": -1.6}}, "states_at_the_fermi_level_per_eV_per_atom": 0.63, "mean_states_per_eV_per_atom_in_ranges_from_the_fermi_level": {"−1.5 to 0 eV": 0.98, "−0.3 to 0 eV": 0.99, "0 to 0.3 eV": 0.51, "0 to 1.5 eV": 0.44}, "shares_at_the_fermi_level_percent": {"Pt 5d": 80, "Sn 5p": 9, "Sn 5s": 2, "the rest": 10}, "states_at_the_fermi_level_per_eV_per_atom_of_its_element": {"Pt 5d": 0.63, "Sn 5s": 0.06, "Sn 5p": 0.27}}, "structure": {"cell": {"a": 6.284, "c": 4.095}, "sites": [["Pt", "8h", 0.1971, 0.401, 0], ["Sn", "2a", 0, 0, 0]], "relaxed_in": "r²SCAN", "starting_structure": "a calculated one from the Alexandria database"}, "ground_state": {"method": "r²SCAN", "program": "our DFT code", "energy_above_hull_meV_per_atom": 88, "magnetic_order": "none"}, "notes_on_the_results": {"notes": ["Within 1.5 eV of the Fermi level the density of states, per eV and atom and averaged over about 0.1 eV, is highest (1.65) at the lower end of that range. Within 1.5 eV of the Fermi level it is lowest (0.32) at the upper end of that range."]}, "run_times": {"this_property": ["Our DFT code, r²SCAN single point with density of states (5 atoms, 10×10×10 k-mesh, 19×19×19 k-mesh for the density of states): 25 s on 16 vCPUs (Intel Xeon)."]}}